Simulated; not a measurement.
{"material": "Hf₅Ga₃ on GaAs(001)", "family": "metallic compounds on III–V and II–VI semiconductors", "design": {"semiconductor": "GaAs", "face": "(001)", "contact": "Hf5Ga3"}, "name": "Hf₅Ga₃ on GaAs(001)", "semiconductor": "GaAs", "semiconductor_face": "(001)", "contact": "Hf5Ga3", "contact_structure": "relaxed from COD 1523286", "contact_space_group": "P6_3/mcm", "spin": "none, so any magnetic order is left out", "terminating_element": null, "segregated_element": null, "method": "Periodic cells of alternating semiconductor and contact, each with two interfaces and its own orientation of the contact, which takes the strain. The learned potential PET-MAD chose each cell's endings and arrangement. Our DFT code then relaxed all but the semiconductor's middle in r²SCAN (PAW, 480 eV). A barrier joins r²SCAN's Fermi level to the bulk's HSE06 band edges through the electrostatic potential in that middle, with spin–orbit coupling in the valence edge. It and the interface energy are means of the cell's two interfaces. The interface energy is against the bulk semiconductor and the strained contact, whose strain energy is the learned potential's, at the chemical potentials given, which are in the middle of any range that is left free, and against the pure element for any added atoms. That with no reservoir has each cell at the potentials that favour it least, of those that the two crystals allow. A relaxation has settled once its forces are under 0.12 eV/Å and the next step promises under 0.03 eV, or once they are under 0.35 eV/Å and two steps have gained under 0.03 eV.", "check_against_measurements": {"summary": "This method failed its comparison with measurements on such contacts. Against 47 published barriers of cleanly laid contacts on III–V crystals, nearly all pure metals and two on an antimony-covered face, it was 0.30 eV off (root mean square), and 0.19 eV too low on average. The difference between two contacts on one crystal was 0.22 eV off, which is worse than the 0.17 eV of predicting none, though the difference between two semiconductors under one metal did beat that. These compounds, the ordered alloys and interface energies are unchecked. So these values are this method's, and aren't known to be a real contact's.", "properties": {}}, "notes": ["arsenic's chemical potential is against its layers as r²SCAN relaxed them, which lie much further apart than in grey arsenic", "every interface is clean and at 0 K; the search lets the outer 3 to 4 Å of each crystal mix, which for a reactive metal can take up most or all of the contact, as that may be only 11 Å thick", "the search is short and can miss the lowest arrangement, and the barriers have no image lowering or band bending", "the k-mesh is shifted to leave out the zone's centre, so states at a band's very edge aren't sampled; a negative barrier means that the Fermi level lies in the band, and its size is rough", "VASP supplied the band edges' small steps from the k-mesh to the true extrema, and the spin–orbit shift"], "caution": "Some of these results are doubtful; see the notes after them.", "electron_barrier_eV": 0.59, "hole_barrier_eV": 0.64, "hse06_band_gap_eV": 1.23, "interface_energy_J_per_m2": -0.17, "interface_energy_with_no_reservoir_J_per_m2": 0.29, "values_are": "means over the cells", "cells_without_a_result": 0, "barrier_standard_error_eV": 0.17, "barrier_standard_error_is": "from the difference between a cell's two interfaces", "chemical_potentials_against_the_elements_eV": {"Ga": -0.45, "As": -0.45, "Hf": -0.55}, "cells": [{"contact_face": "(10-10)", "contact_strains_percent": [5.9, 0.7], "area_angstrom2": 96.5, "formula": "As55Ga74Hf52", "electron_barrier_eV": 0.59, "hole_barrier_eV": 0.64, "interface_energy_J_per_m2": -0.17, "rough_electron_barriers_at_the_semiconductors_upper_and_lower_faces_from_the_field_in_its_middle_eV": [0.41, 0.76], "k_mesh": [4, 2, 1], "largest_force_eV_per_angstrom": 0.037, "relaxation_settled": true, "thickest_mixed_layer_angstrom": 2.5, "contact_atoms": 77, "contact_atoms_over_3.6_angstrom_from_the_semiconductors": 39, "structure_from_the_learned_potential": {"lattice_angstrom": [[8.019, 0.0, 0.0], [0.0, 12.029, 0.0], [-0.435, 3.569, 40.306]], "species": ["Ga", "Ga", "Ga", "Ga", "Hf", "Hf", "Hf", "Hf", "Hf", "Hf", "Hf", "Hf", "As", "As", "Ga", "Hf", "As", "Hf", "Hf", "Hf", "As", "As", "As", "Ga", "Ga", "Ga", "Ga", "Ga", "Ga", "Ga", "As", "As", "As", "As", "As", "As", "Ga", "Ga", "Ga", "Ga", "Ga", "Ga", "As", "As", "As", "As", "As", "As", "Ga", "Ga", "Ga", "Ga", "Ga", "Ga", "As", "As", "As", "As", "As", "As", "Ga", "Ga", "Ga", "Ga", "Ga", "Ga", "As", "As", "As", "As", "As", "As", "Ga", "Ga", "Ga", "Ga", "Ga", "Ga", "As", "As", "As", "As", "As", "As", "Ga", "Ga", "Ga", "Ga", "Ga", "Ga", "As", "As", "As", "As", "As", "As", "Ga", "Ga", "Ga", "Ga", "Ga", "Ga", "As", "As", "As", "As", "As", "As", "Ga", "Ga", "Ga", "Ga", "Ga", "Ga", "As", "As", "As", "As", "Hf", "Hf", "Hf", "Hf", "Hf", "Hf", "Hf", "Hf", "As", "As", "As", "Hf", "Hf", "Ga", "Ga", "Ga", "Ga", "Hf", "Hf", "Hf", "Hf", "Hf", "Hf", "Hf", "Hf", "Hf", "Hf", "Ga", "Ga", "Ga", "Ga", "Ga", "Ga", "Ga", "Ga", "Hf", "Hf", "Hf", "Hf", "Hf", "Hf", "Hf", "Hf", "Hf", "Hf", "Ga", "Ga", "Hf", "Hf", "Ga", "Ga", "Hf", "Hf", "Hf", "Hf", "Hf", "Hf", "Hf", "Hf", "Ga", "Ga", "Ga", "Ga"], "cartesian_positions_angstrom": [[0.847, 10.984, -15.056], [0.841, 4.974, -15.039], [3.997, 1.99, -15.041], [4.104, 7.939, -15.048], [6.487, 6.449, -14.702], [6.462, 9.463, -14.683], [6.364, 0.409, -14.602], [6.459, 3.429, -14.517], [1.561, 7.932, -14.04], [3.457, 5.045, -14.01], [3.454, 10.947, -13.984], [1.312, 1.984, -13.946], [7.452, 8.035, -12.561], [5.616, 4.988, -12.405], [5.615, 11.02, -12.347], [0.373, 10.767, -12.322], [7.109, 1.626, -12.291], [4.346, 2.039, -12.308], [0.272, 5.335, -12.29], [4.834, 7.839, -12.351], [2.261, 3.672, -12.02], [2.337, 0.418, -12.018], [2.685, 9.29, -11.897], [2.639, 6.534, -11.746], [6.642, 10.204, -10.063], [6.667, 5.884, -9.918], [5.662, 1.957, -9.843], [2.849, 2.012, -9.827], [1.384, 10.015, -9.755], [1.367, 5.968, -9.72], [5.981, 8.054, -8.803], [6.054, 3.987, -8.509], [2.103, 12.031, -8.507], [6.113, 12.021, -8.485], [2.031, 3.973, -8.468], [1.831, 8.006, -8.458], [3.992, 8.022, -7.222], [7.879, 8.027, -7.071], [4.034, 4.056, -7.067], [4.078, 11.971, -7.065], [0.089, 0.058, -7.074], [0.023, 3.942, -7.06], [4.024, 2.0, -5.686], [4.024, 6.062, -5.696], [4.024, 9.97, -5.689], [8.027, 1.996, -5.62], [7.992, 5.998, -5.681], [7.998, 10.046, -5.678], [6.015, 10.024, -4.253], [6.015, 2.005, -4.253], [6.015, 6.015, -4.253], [2.005, 10.024, -4.253], [2.005, 2.005, -4.253], [2.005, 6.015, -4.253], [6.015, 0.0, -2.835], [6.015, 4.01, -2.835], [6.015, 8.019, -2.835], [2.005, 12.029, -2.835], [2.005, 4.01, -2.835], [2.005, 8.019, -2.835], [0.0, 8.019, -1.418], [0.0, 0.0, -1.418], [0.0, 4.01, -1.418], [4.01, 8.019, -1.418], [4.01, 0.0, -1.418], [4.01, 4.01, -1.418], [0.0, 10.024, 0.0], [0.0, 2.005, 0.0], [0.0, 6.015, 0.0], [4.01, 10.024, 0.0], [4.01, 2.005, 0.0], [4.01, 6.015, 0.0], [2.005, 6.015, 1.418], [2.005, 10.024, 1.418], [2.005, 2.005, 1.418], [6.015, 6.015, 1.418], [6.015, 10.024, 1.418], [6.015, 2.005, 1.418], [2.005, 8.019, 2.835], [2.005, 12.029, 2.835], [2.005, 4.01, 2.835], [6.015, 8.019, 2.835], [6.015, 12.029, 2.835], [6.015, 4.01, 2.835], [4.01, 4.01, 4.253], [4.01, 8.019, 4.253], [4.01, 0.0, 4.253], [8.019, 4.01, 4.253], [8.019, 8.019, 4.253], [8.019, 0.0, 4.253], [4.084, 6.003, 5.637], [4.039, 10.02, 5.712], [3.996, 2.008, 5.707], [8.034, 6.01, 5.708], [7.988, 10.028, 5.711], [7.945, 2.015, 5.637], [1.904, 2.006, 7.008], [2.108, 6.019, 7.01], [2.004, 10.027, 7.061], [6.017, 2.057, 7.144], [6.012, 5.969, 7.145], [6.013, 10.026, 7.207], [2.003, 4.011, 8.393], [2.18, 8.012, 8.437], [1.82, 0.012, 8.437], [5.876, 0.092, 8.635], [6.147, 7.932, 8.638], [6.013, 4.012, 8.699], [3.722, 0.839, 9.719], [0.278, 7.171, 9.717], [0.167, 4.419, 9.964], [3.836, 3.61, 9.967], [7.916, 11.898, 9.989], [4.107, 8.156, 9.985], [3.682, 5.919, 11.383], [0.331, 2.111, 11.384], [0.437, 8.721, 11.709], [3.578, 11.321, 11.71], [6.013, 4.012, 11.787], [6.016, 10.021, 11.872], [6.08, 7.122, 11.954], [5.956, 0.895, 11.962], [0.939, 5.876, 12.26], [3.075, 2.137, 12.261], [3.111, 8.72, 12.476], [0.901, 11.325, 12.485], [2.004, 4.01, 13.896], [2.023, 7.17, 14.267], [1.99, 0.852, 14.267], [4.073, 5.551, 14.138], [7.955, 2.466, 14.138], [6.861, 5.489, 14.142], [5.17, 2.531, 14.138], [5.2, 8.592, 14.25], [6.833, 11.45, 14.249], [7.972, 8.701, 14.362], [4.061, 11.353, 14.361], [0.98, 5.453, 15.973], [0.959, 11.368, 16.056], [3.052, 8.682, 16.059], [3.03, 2.571, 15.968], [6.041, 7.016, 16.512], [5.992, 1.003, 16.504], [6.015, 10.023, 16.634], [6.017, 4.01, 16.462], [3.633, 5.527, 16.975], [3.606, 11.506, 17.074], [0.409, 8.543, 17.076], [0.382, 2.492, 16.974], [7.581, 5.499, 18.421], [7.583, 11.562, 18.457], [4.449, 8.494, 18.466], [4.452, 2.527, 18.407], [2.006, 10.023, 18.91], [2.004, 4.008, 18.788], [2.01, 7.004, 18.833], [2.008, 1.012, 18.834], [6.97, 8.53, 19.532], [6.981, 2.504, 19.482], [5.046, 5.511, 19.485], [5.063, 11.527, 19.528], [7.964, 5.504, 21.139], [7.999, 11.544, 21.134], [2.821, 5.507, 21.126], [2.848, 11.558, 21.152], [4.055, 8.488, 21.156], [4.055, 2.518, 21.111], [1.179, 8.493, 21.148], [1.184, 2.513, 21.129], [5.028, 5.516, 22.782], [5.098, 11.507, 22.762], [6.969, 8.511, 22.785], [6.975, 2.5, 22.764], [1.967, 7.013, 23.441], [2.031, 1.004, 23.453], [2.029, 10.016, 23.422], [2.006, 4.016, 23.443], [7.566, 5.501, 23.861], [7.656, 11.536, 23.831], [4.433, 8.466, 23.86], [4.419, 2.501, 23.817]]}, "structure_relaxed_in_r2scan": {"lattice_angstrom": [[8.019, 0.0, 0.0], [0.0, 12.029, 0.0], [-0.427, 3.568, 40.267]], "species": ["Ga", "Ga", "Ga", "Ga", "Hf", "Hf", "Hf", "Hf", "Hf", "Hf", "Hf", "Hf", "As", "As", "Ga", "Hf", "As", "Hf", "Hf", "Hf", "As", "As", "As", "Ga", "Ga", "Ga", "Ga", "Ga", "Ga", "Ga", "As", "As", "As", "As", "As", "As", "Ga", "Ga", "Ga", "Ga", "Ga", "Ga", "As", "As", "As", "As", "As", "As", "Ga", "Ga", "Ga", "Ga", "Ga", "Ga", "As", "As", "As", "As", "As", "As", "Ga", "Ga", "Ga", "Ga", "Ga", "Ga", "As", "As", "As", "As", "As", "As", "Ga", "Ga", "Ga", "Ga", "Ga", "Ga", "As", "As", "As", "As", "As", "As", "Ga", "Ga", "Ga", "Ga", "Ga", "Ga", "As", "As", "As", "As", "As", "As", "Ga", "Ga", "Ga", "Ga", "Ga", "Ga", "As", "As", "As", "As", "As", "As", "Ga", "Ga", "Ga", "Ga", "Ga", "Ga", "As", "As", "As", "As", "Hf", "Hf", "Hf", "Hf", "Hf", "Hf", "Hf", "Hf", "As", "As", "As", "Hf", "Hf", "Ga", "Ga", "Ga", "Ga", "Hf", "Hf", "Hf", "Hf", "Hf", "Hf", "Hf", "Hf", "Hf", "Hf", "Ga", "Ga", "Ga", "Ga", "Ga", "Ga", "Ga", "Ga", "Hf", "Hf", "Hf", "Hf", "Hf", "Hf", "Hf", "Hf", "Hf", "Hf", "Ga", "Ga", "Hf", "Hf", "Ga", "Ga", "Hf", "Hf", "Hf", "Hf", "Hf", "Hf", "Hf", "Hf", "Ga", "Ga", "Ga", "Ga"], "cartesian_positions_angstrom": [[0.84, 11.025, -15.058], [0.85, 4.966, -15.026], [3.976, 2.014, -15.039], [4.085, 7.961, -15.036], [6.461, 6.439, -14.772], [6.48, 9.469, -14.735], [6.345, 0.408, -14.635], [6.457, 3.432, -14.574], [1.563, 7.874, -14.044], [3.444, 5.042, -14.015], [3.41, 10.894, -13.984], [1.338, 1.991, -13.953], [7.428, 7.99, -12.606], [5.614, 5.037, -12.474], [5.613, 10.939, -12.391], [0.373, 10.767, -12.356], [7.1, 1.712, -12.373], [4.319, 1.989, -12.32], [0.281, 5.293, -12.315], [4.814, 7.934, -12.349], [2.267, 3.644, -12.01], [2.316, 0.385, -11.995], [2.63, 9.273, -11.866], [2.627, 6.555, -11.758], [6.643, 10.18, -10.08], [6.742, 5.909, -9.908], [5.639, 1.962, -9.863], [2.834, 2.031, -9.836], [1.342, 10.025, -9.756], [1.407, 5.978, -9.731], [6.01, 8.055, -8.783], [6.056, 3.99, -8.517], [2.072, 12.042, -8.499], [6.08, 12.011, -8.494], [2.04, 3.977, -8.452], [1.837, 8.017, -8.436], [4.006, 8.028, -7.234], [7.883, 8.029, -7.046], [4.046, 4.063, -7.064], [4.055, 11.966, -7.07], [0.056, 0.061, -7.082], [0.018, 3.938, -7.067], [4.024, 2.0, -5.686], [4.028, 6.073, -5.69], [4.024, 9.967, -5.682], [8.022, 1.997, -5.616], [7.998, 5.989, -5.674], [8.001, 10.056, -5.666], [6.015, 10.024, -4.253], [6.015, 2.005, -4.253], [6.015, 6.015, -4.253], [2.005, 10.024, -4.253], [2.005, 2.005, -4.253], [2.005, 6.015, -4.253], [6.015, 0.0, -2.835], [6.015, 4.01, -2.835], [6.015, 8.019, -2.835], [2.005, 12.029, -2.835], [2.005, 4.01, -2.835], [2.005, 8.019, -2.835], [0.0, 8.019, -1.418], [0.0, 0.0, -1.418], [0.0, 4.01, -1.418], [4.01, 8.019, -1.418], [4.01, 0.0, -1.418], [4.01, 4.01, -1.418], [0.0, 10.024, 0.0], [0.0, 2.005, 0.0], [0.0, 6.015, 0.0], [4.01, 10.024, 0.0], [4.01, 2.005, 0.0], [4.01, 6.015, 0.0], [2.005, 6.015, 1.418], [2.005, 10.024, 1.418], [2.005, 2.005, 1.418], [6.015, 6.015, 1.418], [6.015, 10.024, 1.418], [6.015, 2.005, 1.418], [2.005, 8.019, 2.835], [2.005, 12.029, 2.835], [2.005, 4.01, 2.835], [6.015, 8.019, 2.835], [6.015, 12.029, 2.835], [6.015, 4.01, 2.835], [4.01, 4.01, 4.253], [4.01, 8.019, 4.253], [4.01, 0.0, 4.253], [8.019, 4.01, 4.253], [8.019, 8.019, 4.253], [8.019, 0.0, 4.253], [4.071, 6.003, 5.635], [4.026, 10.023, 5.692], [3.986, 2.013, 5.704], [8.044, 6.007, 5.704], [8.004, 10.026, 5.692], [7.96, 2.017, 5.635], [1.902, 2.007, 7.044], [2.109, 6.015, 7.043], [2.005, 10.025, 7.077], [6.02, 2.049, 7.124], [6.01, 5.972, 7.124], [6.015, 10.026, 7.155], [2.007, 4.011, 8.461], [2.189, 8.015, 8.464], [1.823, 0.007, 8.464], [5.887, 0.063, 8.572], [6.144, 7.959, 8.573], [6.017, 4.011, 8.649], [3.776, 0.783, 9.727], [0.236, 7.241, 9.728], [0.119, 4.439, 10.002], [3.896, 3.584, 10.001], [7.88, 11.891, 10.021], [4.151, 8.162, 10.022], [3.731, 5.948, 11.424], [0.284, 2.076, 11.424], [0.426, 8.74, 11.734], [3.592, 11.314, 11.734], [6.017, 4.013, 11.831], [6.018, 10.027, 11.891], [6.079, 7.148, 12.051], [5.957, 0.877, 12.054], [0.959, 5.981, 12.26], [3.059, 2.044, 12.259], [3.092, 8.734, 12.523], [0.923, 11.321, 12.522], [2.008, 4.013, 13.789], [2.028, 7.192, 14.309], [1.989, 0.834, 14.306], [4.076, 5.584, 14.17], [7.961, 2.441, 14.17], [6.875, 5.458, 14.184], [5.162, 2.571, 14.184], [5.184, 8.634, 14.312], [6.852, 11.418, 14.313], [7.945, 8.701, 14.38], [4.091, 11.353, 14.38], [0.997, 5.419, 15.969], [0.971, 11.315, 16.078], [3.046, 8.74, 16.081], [3.019, 2.609, 15.965], [6.046, 7.021, 16.52], [5.988, 1.005, 16.517], [6.016, 10.029, 16.716], [6.022, 4.014, 16.504], [3.62, 5.528, 16.969], [3.585, 11.522, 17.06], [0.43, 8.532, 17.059], [0.398, 2.492, 16.967], [7.588, 5.51, 18.424], [7.587, 11.596, 18.47], [4.449, 8.464, 18.476], [4.447, 2.525, 18.416], [2.007, 10.029, 18.938], [2.004, 4.013, 18.791], [2.009, 7.008, 18.862], [2.009, 1.016, 18.862], [6.983, 8.525, 19.495], [6.99, 2.513, 19.452], [5.048, 5.513, 19.454], [5.053, 11.544, 19.494], [7.988, 5.509, 21.118], [8.012, 11.56, 21.117], [2.858, 5.496, 21.113], [2.878, 11.568, 21.146], [4.04, 8.493, 21.132], [4.038, 2.518, 21.101], [1.144, 8.502, 21.135], [1.156, 2.531, 21.121], [5.043, 5.515, 22.763], [5.091, 11.516, 22.75], [6.96, 8.479, 22.767], [6.97, 2.521, 22.743], [1.938, 7.007, 23.39], [2.001, 1.008, 23.429], [2.055, 10.009, 23.377], [2.042, 4.016, 23.408], [7.579, 5.45, 23.806], [7.659, 11.513, 23.783], [4.415, 8.41, 23.802], [4.416, 2.492, 23.782]]}}], "notes_on_the_results": {"notes": ["in its cell the two crystals have mixed, so the interface isn't abrupt: the barrier there is that of the mixed layer found, and not of the contact's own crystal and face, and the interface energy includes the heat of that reaction, as far as this thin cell and short search let it go", "the search could add or remove atoms at the chemical potentials given, as if from a reservoir, and the interface energy includes what that gained; had the two crystals been their only source, with pure elements left over, the same cells would give 0.29 J/m², or less if those elements reacted in turn", "the calculated gap is 0.2 to 0.4 eV narrower than the measured one"]}, "run_times": ["structure search with the learned potential PET-MAD, 2 runs (172 to 181 atoms): 846 to 1,049 s each on 16 vCPUs (AMD EPYC).", "r²SCAN relaxation in our DFT code (181 atoms): 235 s on 60 vCPUs (Intel Xeon).", "r²SCAN single point in our DFT code (181 atoms): 1,146 s on 60 vCPUs (Intel Xeon)."]}